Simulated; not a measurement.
{"formula": "MgSnTeO6", "space_group": "P-31c", "property": "Mössbauer parameters", "of": {"nucleus": "119Sn"}, "method": {"name": "r²SCAN", "program": "dft", "known_error": "In our tests its isomer shifts missed 27 measured ones by 0.12 mm/s on average, and its splittings were typically a quarter off, and too large for tin(II)."}, "notes": ["The parameters are for atoms at rest. Velocities are for the γ ray of 23.87 keV. The splitting has the sign of eQVzz, for the excited level's tabulated quadrupole moment Q of −132 mb (Stone, IAEA, INDC(NDS)-0833, 2021).", "The isomer shift is against CaSnO₃ or SnO₂, from the density at the nucleus by a straight line that is fitted to the measured shifts of 27 sites. How well it ranks similar crystals hasn't been tested.", "Spin–orbit coupling is left out, which can move the gradients at and beside Sn and Te. In our tests it moved some heavy elements' by next to nothing, and Bi's in Bi₂Se₃ by over half.", "The remaining notes are on the crystal's structure and ground state.", "The gap in r²SCAN is typically 20 to 30% too narrow, by our tests."], "values": {"sites": {"Sn": {"isomer_shift_mm_per_s": 0.14, "quadrupole_splitting_mm_per_s": -0.63, "Vzz_1e21_V_per_m2": 7.65, "asymmetry": 0, "Vzz_axis": "along c"}}}, "structure": {"cell": {"a": 5.198, "c": 9.012}, "sites": [["Mg", "2b", 0, 0, 0], ["Sn", "2c", "1/3", "2/3", 0.25], ["Te", "2d", "2/3", "1/3", 0.25], ["O", "12i", -0.0195, 0.3405, 0.1319]], "relaxed_in": "r²SCAN", "starting_structure": "a guess, made by putting other elements into a known structure and scaling its cell"}, "ground_state": {"method": "r²SCAN", "program": "dft", "energy_above_hull_meV_per_atom": 67, "magnetic_order": "none"}, "notes_on_the_results": {"notes": ["By Löwdin's projections, Sn's valence shell holds 0.83 s and 1.47 p electrons, of which the p orbital along the axis of Vzz holds 0.47 electrons, and the two across it 0.50 each on average. These counts move charge from anions to cations, so they compare only between sites with like neighbours, and to about 0.03 electron. In our tests an imbalance of under 0.2 electron followed the gradient poorly. In a few test crystals an s electron was worth about +3.6 mm/s of shift, and a p electron −0.4.", "The remaining notes are on the crystal's structure and ground state.", "The crystal lies 67 meV per atom above another structure of this formula, one built by analogy with a form of MnSnTeO₆, in space group P321."]}, "run_times": {"this_property": ["r²SCAN single point with electric field gradients (18 atoms, 196 k-points): 14 s on 4 vCPUs (Intel Xeon).", "r²SCAN single point (18 atoms, 196 k-points): 24 s on 4 vCPUs (Intel Xeon).", "Together these used 2.5 vCPU-minutes."]}}